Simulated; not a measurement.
{"defect": "a vacancy of Al", "place": "1.0 Å into the Al₀.₅Ga₀.₅N from interface 2, the N face, (000-1), of GaN against Al₀.₅Ga₀.₅N", "stack": "Al₀.₅Ga₀.₅N on GaN(0001)", "series": ["the Al vacancy in a stack of Al₀.₅Ga₀.₅N on GaN(0001), by its depth at interface 2, the N face, (000-1), of GaN against Al₀.₅Ga₀.₅N"], "model": "The clean cell has 320 atoms and is 12.7 × 11.0 Å in the plane. It repeats 13 Å of GaN and 13 Å of Al₀.₅Ga₀.₅N, with no vacuum. The cell is a coherent (0001) superlattice of 13 Å of GaN and 13 Å of Al₀.₅Ga₀.₅N, with GaN's r²SCAN lattice constant in the plane (a = 3.184 Å). The Al₀.₅Ga₀.₅N is stretched by 1.3%. An alloy is ordered, so that each site's four neighbours have their sublattice's mean composition, and its band edges differ somewhat from a random one's. The stack has no carriers to screen its interfaces' polarisation charges, so each layer has a field, and there is no electron gas. It was built from the ideal lattices, and r²SCAN relaxed its atoms and its period.", "method": "Plane-wave PAW DFT in our DFT code, with waves that fade out about a cutoff of 510 eV and end at 561, the one k-point (¼, ¼, ¼) and 0.01 eV of Gaussian smearing. The meta-GGA r²SCAN and the screened hybrid HSE06 each relaxed all the atoms, at a fixed lattice. The learned potential PET-MAD, which knows no charge, relaxed 84 starts near this site and proposed 32 forms. Rough neutral single points, and then the relaxed states' orbitals, suggested which charges could be stable with the Fermi level between about -0.4 and 3.8 eV on HSE06's scale below. No charge past ±4 was tried, nor past ±2 in a cell that differs from the clean one only by an O atom or an added H. r²SCAN relaxed the likeliest forms, and some that were built by rule, with the charge +4, +3, +2, +1, 0, −1, −2 or −3. In each charge that it held, it also relaxed any new form among the lowest two that another learned potential found from those forms and 32 or more distortions. That search had two rounds, whose starts and forms are counted together, repeats included. The second had more and other distortions, and handed up to twice as many forms to r²SCAN. HSE06 relaxed the lowest of them and further starts, with the charge +4, +3, +2, +1, 0, −1, −2 or −3. Each charge's lowest state was then solved again, in every functional, with a free spin and a search for lower electronic states. A charge counts only if it stays at the defect. Its periodic images are removed by this study's own solution of Komsa and Pasquarello's model, with a Gaussian charge and a fitted dipole between layers of calculated permittivity, lined up at the far atoms. As a check, HSE06 relaxed each state again in a cell of twice the area, without that search. A layer's band edges are calculated apart, in the same functional on a k-mesh, and lined up by the potential at its inner atoms. They are the bulk material's, and lack a thin layer's confinement, though a monolayer's are those of the lone sheet. A crystal's have r²SCAN's shift from spin–orbit coupling, which nothing else has, and a glass's lie in the tails of its bands. No energy has vibrations or temperature.", "known_errors": "Against 10 measured levels of dangling bonds at Si and SiC under SiO₂, HSE06 was 0.58 eV off on average (28% of the gap). That failed our check, as it did no better between like cases than predicting no change. On Si its +1/0 levels were on average 0.31 eV too low (28%), and its 0/−1 levels 0.13 eV too high (12%). On SiC those of a C adatom over a second-layer C, which may not be the measured centre, were 2.01 eV too high (62%). Against 46 measured levels of main-group defects in bulk crystals, placed in the middle of such stacks' channels, HSE06 gave a value for 43, and was 0.13 eV off on average (7% of the gap). That missed our marks, but beat predicting no change between like cases. Against 24 measured levels of transition metals placed likewise, HSE06 was 0.18 eV off on average (13% of the gap). That passed our check. Against 7 measured valence offsets of heterojunctions, HSE06 was 0.12 eV off on average (23% of their size). That missed our marks, but beat predicting no change between like cases. HSE06's isotropic hyperfine couplings were a median of 22% from 9 measured ones. That missed our marks, but beat predicting no change between like cases. A 4×4 k-mesh moved r²SCAN's formation energies of seven defects by up to 0.03 eV (about 1%) in a stack on Si that is 12 Å wide, and a Si vacancy's by 0.18 eV (about 5%) in one of 11 Å. The search for forms had one round unless the method says two, and it can miss a lower one, above all in a glass. After one round, a harder search put some charge over 0.1 eV lower in r²SCAN in 18 of 70 random defects, by 0.55 eV on average (19% of those formation energies) and up to 1.3. After two, a third round did so in 8 of 50 others, by 0.47 eV on average (23% of those formation energies) and up to 1.0. A state with fewer than two unpaired electrons had our DFT code's light search for lower electronic states, and its standard one lowered none of 180 such states. In 139 defects, VASP's r²SCAN levels on the same structures differed by 0.02 eV on average (0.8% of the first layer's HSE06 gap).", "notes": ["In HSE06's charge +4, +3 and +2 a neighbouring N has moved into the vacant site and left its own, which makes another defect. So a level between such a charge and another joins two different defects.", "A cell of twice the area moves HSE06's energy of charge +4 by +0.17 eV and +3 by +0.18 eV, so the values aren't converged to better than that.", "HSE06's charge +1 has opposed spins, and is a broken-symmetry state.", "At a level outside the gap of GaN, one of the two charges would in time give its carrier to those bands. It stays at the defect here, since this thin cell's gap is wider or its own atoms hold it."], "conventions": "Edges, levels and orbitals count from each functional's own valence edge of GaN, where that layer comes nearest to the defect. A formation energy has the Fermi level there, and exchanges atoms with fcc Al. A solid element has its r²SCAN structure, a dense k-mesh, and no spin unless it's Cr, Mn, Fe, Co or Ni. A hybrid's energy for a metal is a doubtful zero, as the program often warned there of an unstable state, and its search lowered Co and Ni by 0.1 to 0.3 eV an atom. Atoms keep their numbers in the clean stack. The near atoms' places count from the defect's centre, with z across the layers. Each is at its periodic image nearest that, so a bond may cross the cell's edge. An IAO charge is an atom's charge in our DFT code's intrinsic atomic orbitals. A distortion includes any shift of whole layers against each other, which so small a cell can exaggerate.", "the_site_in_the_clean_stack_in_HSE06": {"atoms": [{"atom": "Al307", "bonds_angstrom": ["N 1.899", "N 1.903", "N 1.909", "N 1.910"], "bond_angles_degrees": [107.5, 107.5, 109.6, 109.6, 109.6, 112.9], "iao_charge": 1.08}], "distances_between_its_neighbours_angstrom": [3.07, 3.07, 3.11, 3.12, 3.12, 3.18]}, "band_edges_eV": {"HSE06": {"GaN": {"valence": 0.0, "conduction": 3.21}, "Al₀.₅Ga₀.₅N": {"valence": -0.36, "conduction": 3.79}}, "HISS": {"GaN": {"valence": 0.0, "conduction": 4.06}, "Al₀.₅Ga₀.₅N": {"valence": -0.41, "conduction": 4.65}}, "TASK": {"GaN": {"valence": 0.0, "conduction": 3.11}, "Al₀.₅Ga₀.₅N": {"valence": -0.38, "conduction": 3.79}}, "r²SCAN": {"GaN": {"valence": 0.0, "conduction": 2.36}, "Al₀.₅Ga₀.₅N": {"valence": -0.35, "conduction": 3.0}}, "G₀W₀ from HSE06, in the bulk crystal, on HSE06's scale, with no like correction to the defect's levels": {"known_error": "G₀W₀'s edges aren't shown to be better than the hybrids'. It has no vertex terms or vibrations, its gap of Si is 1.41 eV, or 26% over the 1.12 measured at room temperature, and a start from r²SCAN made seven crystals' gaps 6 to 15% narrower.", "GaN": {"valence": -0.8, "conduction": 3.11}, "Al₀.₅Ga₀.₅N": {"valence": -1.23, "conduction": 3.76}}}, "lowest held charges as the Fermi level rises through the gap of GaN": {"HSE06": ["+3", "0", "−1", "−2", "−3"], "HISS": ["+4", "+3", "+1", "0", "−1", "−2", "−3"], "TASK": ["+3", "0", "−1", "−2", "−3"], "r²SCAN": ["+3", "0", "−1", "−2", "−3"]}, "charge_transition_levels": [{"charges": "+4/+3", "eV": {"HSE06": -0.02, "HISS": 0.39, "TASK": -0.59, "r²SCAN": -0.53}, "against GaN": {"under the valence edge": ["HSE06", "TASK", "r²SCAN"], "in the gap": ["HISS"]}, "in_HSE06": {"both_charges_can_be_the_lowest": true, "mass_weighted_distortion_angstrom_root_u": 1.9, "from the edges of GaN, eV": {"over_valence": -0.02, "under_conduction": 3.23}, "from the edges of Al₀.₅Ga₀.₅N, eV": {"over_valence": 0.34, "under_conduction": 3.81}, "at the fixed atoms of charge +4": {"vertical_level_eV": 0.71, "relaxation_energy_eV": 0.73}, "at the fixed atoms of charge +3": {"vertical_level_eV": -0.6}, "eV in a cell of twice the area": -0.02}}, {"charges": "+3/+2", "eV": {"HSE06": 0.98, "HISS": 1.29, "TASK": 0.45, "r²SCAN": 0.38}, "against GaN": {"in the gap": ["HSE06", "HISS", "TASK", "r²SCAN"]}, "in_HSE06": {"both_charges_can_be_the_lowest": false, "mass_weighted_distortion_angstrom_root_u": 4.3, "note": "The two charges differ in their bonds, so the distortion and any relaxation energy include that rebonding, which may have a barrier.", "from the edges of GaN, eV": {"over_valence": 0.98, "under_conduction": 2.23}, "from the edges of Al₀.₅Ga₀.₅N, eV": {"over_valence": 1.35, "under_conduction": 2.8}, "at the fixed atoms of charge +3": {"vertical_level_eV": 2.09, "relaxation_energy_eV": 1.11}, "at the fixed atoms of charge +2": {"vertical_level_eV": -0.16, "relaxation_energy_eV": 1.14}, "eV in a cell of twice the area": 0.94}}, {"charges": "+3/0", "eV": {"HSE06": 0.76, "HISS": 1.0, "TASK": 0.03, "r²SCAN": 0.01}, "against GaN": {"in the gap": ["HSE06", "HISS", "TASK", "r²SCAN"]}, "in_HSE06": {"both_charges_can_be_the_lowest": true, "mass_weighted_distortion_angstrom_root_u": 11.5, "note": "The two charges differ in their bonds, so the distortion and any relaxation energy include that rebonding, which may have a barrier.", "from the edges of GaN, eV": {"over_valence": 0.76, "under_conduction": 2.45}, "from the edges of Al₀.₅Ga₀.₅N, eV": {"over_valence": 1.13, "under_conduction": 3.02}, "eV in a cell of twice the area": 0.7}}, {"charges": "+2/+1", "eV": {"HSE06": 0.67, "HISS": 0.36, "TASK": -0.31, "r²SCAN": -0.29}, "against GaN": {"in the gap": ["HSE06", "HISS"], "under the valence edge": ["TASK", "r²SCAN"]}, "in_HSE06": {"both_charges_can_be_the_lowest": false, "mass_weighted_distortion_angstrom_root_u": 11.0, "note": "The two charges differ in their bonds, so the distortion and any relaxation energy include that rebonding, which may have a barrier.", "from the edges of GaN, eV": {"over_valence": 0.67, "under_conduction": 2.54}, "from the edges of Al₀.₅Ga₀.₅N, eV": {"over_valence": 1.04, "under_conduction": 3.11}, "at the fixed atoms of charge +2": {"vertical_level_eV": 2.69, "relaxation_energy_eV": 2.02}, "eV in a cell of twice the area": 0.53}}, {"charges": "+1/0", "eV": {"HSE06": 0.63, "HISS": 1.35, "TASK": -0.05, "r²SCAN": -0.05}, "against GaN": {"in the gap": ["HSE06", "HISS"], "under the valence edge": ["TASK", "r²SCAN"]}, "in_HSE06": {"both_charges_can_be_the_lowest": false, "mass_weighted_distortion_angstrom_root_u": 1.5, "from the edges of GaN, eV": {"over_valence": 0.63, "under_conduction": 2.58}, "from the edges of Al₀.₅Ga₀.₅N, eV": {"over_valence": 1.0, "under_conduction": 3.15}, "at the fixed atoms of charge +1": {"vertical_level_eV": 1.0, "relaxation_energy_eV": 0.37}, "at the fixed atoms of charge 0": {"vertical_level_eV": 0.27, "relaxation_energy_eV": 0.36}, "eV in a cell of twice the area": 0.63}}, {"charges": "0/−1", "eV": {"HSE06": 1.3, "HISS": 1.54, "TASK": 0.77, "r²SCAN": 0.84}, "against GaN": {"in the gap": ["HSE06", "HISS", "TASK", "r²SCAN"]}, "in_HSE06": {"both_charges_can_be_the_lowest": true, "mass_weighted_distortion_angstrom_root_u": 1.9, "from the edges of GaN, eV": {"over_valence": 1.3, "under_conduction": 1.92}, "from the edges of Al₀.₅Ga₀.₅N, eV": {"over_valence": 1.66, "under_conduction": 2.49}, "at the fixed atoms of charge 0": {"vertical_level_eV": 1.94, "relaxation_energy_eV": 0.65}, "at the fixed atoms of charge −1": {"vertical_level_eV": 0.75, "relaxation_energy_eV": 0.55}, "eV in a cell of twice the area": 1.29}}, {"charges": "−1/−2", "eV": {"HSE06": 1.73, "HISS": 2.15, "TASK": 1.23, "r²SCAN": 1.28}, "against GaN": {"in the gap": ["HSE06", "HISS", "TASK", "r²SCAN"]}, "in_HSE06": {"both_charges_can_be_the_lowest": true, "mass_weighted_distortion_angstrom_root_u": 1.6, "from the edges of GaN, eV": {"over_valence": 1.73, "under_conduction": 1.48}, "from the edges of Al₀.₅Ga₀.₅N, eV": {"over_valence": 2.09, "under_conduction": 2.05}, "at the fixed atoms of charge −1": {"vertical_level_eV": 2.33, "relaxation_energy_eV": 0.6}, "at the fixed atoms of charge −2": {"vertical_level_eV": 1.21, "relaxation_energy_eV": 0.52}, "eV in a cell of twice the area": 1.78}}, {"charges": "−2/−3", "eV": {"HSE06": 2.09, "HISS": 2.55, "TASK": 1.59, "r²SCAN": 1.61}, "against GaN": {"in the gap": ["HSE06", "HISS", "TASK", "r²SCAN"]}, "in_HSE06": {"both_charges_can_be_the_lowest": true, "mass_weighted_distortion_angstrom_root_u": 1.6, "from the edges of GaN, eV": {"over_valence": 2.09, "under_conduction": 1.12}, "from the edges of Al₀.₅Ga₀.₅N, eV": {"over_valence": 2.45, "under_conduction": 1.7}, "at the fixed atoms of charge −2": {"vertical_level_eV": 2.84, "relaxation_energy_eV": 0.75}, "at the fixed atoms of charge −3": {"vertical_level_eV": 1.52, "relaxation_energy_eV": 0.57}, "eV in a cell of twice the area": 2.08}}], "U = E(q+1) + E(q−1) − 2E(q), in eV, by q": {"+3": {"HSE06": 1.01, "HISS": 0.9, "TASK": 1.04, "r²SCAN": 0.91}, "+2": {"HSE06": -0.31, "HISS": -0.92, "TASK": -0.76, "r²SCAN": -0.68}, "+1": {"HSE06": -0.04, "HISS": 0.99, "TASK": 0.26, "r²SCAN": 0.25}, "0": {"HSE06": 0.66, "HISS": 0.19, "TASK": 0.82, "r²SCAN": 0.89}, "−1": {"HSE06": 0.44, "HISS": 0.61, "TASK": 0.46, "r²SCAN": 0.43}, "−2": {"HSE06": 0.36, "HISS": 0.4, "TASK": 0.36, "r²SCAN": 0.33}}, "charge_states": [{"charge": "+4", "formation_energy_eV": {"HSE06": 7.45, "HISS": 6.67, "r²SCAN": 9.87}, "in_HSE06": {"net_spin_moment_mu_B": 1, "atoms": [{"atom": "N3", "bonds_angstrom": {"N295": 1.256, "Ga31": 2.027, "Ga23": 2.146}, "bond_angles_degrees": [108.4, 118.2, 118.8], "iao_charge": -0.35, "iao_charge_in_the_clean_stack": -0.91}, {"atom": "N295", "bonds_angstrom": {"N3": 1.256, "N303": 1.4}, "bond_angles_degrees": [120.0], "iao_charge": 0.07, "iao_charge_in_the_clean_stack": -0.96}, {"atom": "N299", "bonds_angstrom": {"Al311": 1.88, "Ga320": 1.937, "Ga283": 1.953}, "bond_angles_degrees": [112.8, 114.7, 120.6], "iao_charge": -0.63, "iao_charge_in_the_clean_stack": -0.96}, {"atom": "N303", "bonds_angstrom": {"N295": 1.4, "Al310": 2.002, "Ga316": 2.078, "Ga287": 2.117}, "bond_angles_degrees": [100.4, 101.0, 103.7, 109.4, 118.1, 122.7], "iao_charge": -0.56, "iao_charge_in_the_clean_stack": -0.96}, {"atom": "Ga27", "bonds_angstrom": {"N16": 1.868, "N43": 1.872, "N7": 1.879}, "bond_angles_degrees": [116.0, 117.6, 118.9], "iao_charge": 0.91, "iao_charge_in_the_clean_stack": 0.85}, {"atom": "Al279", "bonds_angstrom": {"N259": 1.841, "N267": 1.844, "N270": 1.848, "N231": 2.249}, "bond_angles_degrees": [91.1, 95.1, 95.1, 118.3, 118.5, 121.8], "iao_charge": 1.12, "iao_charge_in_the_clean_stack": 1.08}, {"atom": "Ga315", "bonds_angstrom": {"N291": 1.865, "N304": 1.873, "N11": 1.876}, "bond_angles_degrees": [115.2, 116.2, 122.7], "iao_charge": 0.92, "iao_charge_in_the_clean_stack": 0.85}, {"atom": "Ga318", "bonds_angstrom": {"N290": 1.868, "N14": 1.875, "N297": 1.876}, "bond_angles_degrees": [114.3, 116.0, 122.4], "iao_charge": 0.91, "iao_charge_in_the_clean_stack": 0.85}], "distances_across_the_defect_angstrom": {"N3–N295": 1.26, "N295–N303": 1.4, "N3–N303": 2.3, "N295–N299": 2.93, "N3–N299": 3.37, "N299–N303": 3.43}, "new_bonds_angstrom": {"N3–N295": 1.26, "N231–Al279": 2.25, "N295–N303": 1.4}, "broken_bonds_angstrom": {"N3–Ga27": 2.89, "Al279–N295": 3.95, "N295–Ga315": 3.84, "N295–Ga318": 3.09}, "largest_move_of_a_host_atom_angstrom": {"within 5 Å": 1.99, "beyond": 0.18}, "hirshfeld_spins": {"N299": 0.75}, "hyperfine_couplings_MHz": [{"atom": "Ga320", "isotope": "Ga-69", "isotropic": -107.2, "principal_values": [-108.9, -107.7, -105.0]}, {"atom": "N299", "isotope": "N-14", "isotropic": 30.5, "principal_values": [-8.8, -8.1, 108.4]}, {"atom": "Ga283", "isotope": "Ga-69", "isotropic": -99.2, "principal_values": [-105.3, -100.8, -91.6]}, {"atom": "Al311", "isotope": "Al-27", "isotropic": -31.3, "principal_values": [-32.8, -32.2, -28.9]}], "localised_orbitals": [{"eV": 0.57, "spin": "down", "filling": 0.0, "share_on_the_near_atoms": 0.84, "largest_shares": {"N299": 0.67}}, {"eV": 1.47, "spin": "up", "filling": 0.0, "share_on_the_near_atoms": 0.81, "largest_shares": {"N295": 0.31, "N3": 0.23, "N303": 0.07, "Ga27": 0.06}}, {"eV": 1.5, "spin": "down", "filling": 0.0, "share_on_the_near_atoms": 0.8, "largest_shares": {"N295": 0.29, "N3": 0.21, "N303": 0.06, "Ga27": 0.06}}], "included_correction_for_periodic_images_eV": 1.37, "near_atoms_angstrom": {"N295": [0.23, -0.63, 0.2], "N3": [0.19, -0.44, 1.44], "N303": [1.45, -0.93, -0.42], "N299": [-0.04, 2.15, -0.69], "Ga287": [1.52, -0.91, -2.54], "Ga23": [-1.61, -0.97, 2.49], "N259": [-0.03, 0.02, -3.2], "Ga316": [3.22, 0.05, 0.05], "Ga283": [-0.02, 1.87, -2.62], "Ga320": [1.66, 2.8, -0.02], "Al311": [-1.66, 2.82, -0.01], "Ga31": [1.77, -1.02, 2.57], "Al310": [1.62, -2.87, 0.04], "Ga27": [0.01, 2.17, 2.66], "Ga318": [-1.58, -3.13, 0.08], "Ga315": [-3.52, 0.21, 0.06], "N11": [-3.15, 0.01, 1.89], "N7": [-1.6, 2.76, 1.88], "N16": [1.63, 2.76, 1.93], "N291": [-3.16, 1.88, -0.67], "N290": [0.05, -3.68, -0.66], "N14": [-1.58, -2.8, 1.92], "Al279": [-1.62, -0.91, -3.28], "N270": [-1.57, -2.75, -3.12], "N267": [-3.2, 0.04, -3.13], "N43": [0.02, 1.84, 4.5], "N297": [-3.23, -3.69, -0.61], "N304": [-4.84, -0.94, -0.61], "N231": [-1.57, -0.89, -5.52]}}, "change of HSE06's formation energy in a cell of twice the area, eV": 0.17, "higher_forms_without_the_electronic_search": {"r²SCAN": [{"eV_higher": 0.21, "net_spin_moment_mu_B": 1, "new_bonds_angstrom": {"N3–N299": 1.27, "N295–N299": 1.4}, "broken_bonds_angstrom": {"N3–Ga31": 2.84, "Ga283–N299": 3.73, "N299–Al311": 3.11, "N299–Ga320": 3.8}}]}}, {"charge": "+3", "formation_energy_eV": {"HSE06": 7.42, "HISS": 7.06, "r²SCAN": 9.34}, "in_HSE06": {"net_spin_moment_mu_B": 0, "atoms": [{"atom": "N3", "bonds_angstrom": {"N295": 1.256, "Ga31": 2.013, "Ga23": 2.106}, "bond_angles_degrees": [109.9, 117.4, 118.3], "iao_charge": -0.35, "iao_charge_in_the_clean_stack": -0.91}, {"atom": "N295", "bonds_angstrom": {"N3": 1.256, "N303": 1.403}, "bond_angles_degrees": [119.8], "iao_charge": 0.1, "iao_charge_in_the_clean_stack": -0.96}, {"atom": "N299", "bonds_angstrom": {"Al311": 1.8, "Ga320": 1.863, "Ga283": 1.87}, "bond_angles_degrees": [109.3, 111.5, 117.8], "iao_charge": -1.0, "iao_charge_in_the_clean_stack": -0.96}, {"atom": "N303", "bonds_angstrom": {"N295": 1.403, "Al310": 1.991, "Ga316": 2.076, "Ga287": 2.114}, "bond_angles_degrees": [99.2, 100.4, 104.1, 110.3, 118.0, 123.6], "iao_charge": -0.56, "iao_charge_in_the_clean_stack": -0.96}, {"atom": "Ga27", "bonds_angstrom": {"N16": 1.863, "N7": 1.876, "N43": 1.89}, "bond_angles_degrees": [115.0, 116.5, 119.8], "iao_charge": 0.91, "iao_charge_in_the_clean_stack": 0.85}, {"atom": "Al279", "bonds_angstrom": {"N259": 1.83, "N267": 1.845, "N270": 1.849, "N231": 2.319}, "bond_angles_degrees": [89.9, 93.7, 93.7, 118.8, 119.1, 121.5], "iao_charge": 1.12, "iao_charge_in_the_clean_stack": 1.08}, {"atom": "Ga315", "bonds_angstrom": {"N291": 1.86, "N11": 1.88, "N304": 1.881}, "bond_angles_degrees": [114.2, 116.7, 122.7], "iao_charge": 0.92, "iao_charge_in_the_clean_stack": 0.85}, {"atom": "Ga318", "bonds_angstrom": {"N290": 1.864, "N14": 1.878, "N297": 1.879}, "bond_angles_degrees": [113.7, 116.2, 122.7], "iao_charge": 0.9, "iao_charge_in_the_clean_stack": 0.85}], "distances_across_the_defect_angstrom": {"N3–N295": 1.26, "N295–N303": 1.4, "N3–N303": 2.3, "N295–N299": 2.85, "N3–N299": 3.27, "N299–N303": 3.33}, "new_bonds_angstrom": {"N3–N295": 1.26, "N231–Al279": 2.32, "N295–N303": 1.4}, "broken_bonds_angstrom": {"N3–Ga27": 2.89, "Al279–N295": 3.91, "N295–Ga315": 3.83, "N295–Ga318": 3.03}, "largest_move_of_a_host_atom_angstrom": {"within 5 Å": 1.98, "beyond": 0.16}, "localised_orbitals": [{"eV": -0.53, "spin": "both", "filling": 1.0, "share_on_the_near_atoms": 0.78, "largest_shares": {"N299": 0.62}}, {"eV": 1.89, "spin": "both", "filling": 0.0, "share_on_the_near_atoms": 0.8, "largest_shares": {"N295": 0.3, "N3": 0.21, "Ga27": 0.07, "N303": 0.07}}, {"eV": 2.34, "spin": "both", "filling": 0.0, "share_on_the_near_atoms": 0.58, "largest_shares": {"Ga315": 0.22, "Ga318": 0.15, "N295": 0.09, "N304": 0.05}}], "included_correction_for_periodic_images_eV": 0.73, "near_atoms_angstrom": {"N295": [0.21, -0.68, 0.22], "N3": [0.18, -0.48, 1.46], "N303": [1.44, -0.95, -0.41], "N299": [-0.04, 2.02, -0.63], "Ga287": [1.5, -0.9, -2.52], "Ga23": [-1.6, -0.97, 2.48], "Ga283": [-0.03, 1.88, -2.49], "Ga320": [1.57, 2.76, -0.05], "Al311": [-1.57, 2.78, -0.04], "Ga316": [3.2, 0.06, 0.04], "N259": [-0.03, 0.03, -3.2], "Ga31": [1.77, -1.02, 2.56], "Al310": [1.62, -2.88, 0.04], "Ga27": [0.01, 2.16, 2.62], "Ga318": [-1.57, -3.13, 0.08], "Ga315": [-3.5, 0.22, 0.06], "N11": [-3.14, 0.01, 1.89], "N7": [-1.6, 2.77, 1.88], "Al279": [-1.61, -0.9, -3.23], "N16": [1.64, 2.76, 1.93], "N290": [0.05, -3.69, -0.65], "N291": [-3.17, 1.9, -0.67], "N14": [-1.58, -2.81, 1.93], "N270": [-1.57, -2.75, -3.12], "N267": [-3.2, 0.04, -3.13], "N43": [0.02, 1.84, 4.48], "N297": [-3.23, -3.68, -0.6], "N304": [-4.84, -0.93, -0.6], "N231": [-1.57, -0.89, -5.55]}}, "change of HSE06's formation energy in a cell of twice the area, eV": 0.18, "higher_forms_without_the_electronic_search": {"HSE06": [{"eV_higher": 0.05, "net_spin_moment_mu_B": 0, "new_bonds_angstrom": {"N3–N295": 1.25, "N3–N299": 1.41, "Ga23–N295": 2.1, "Ga27–N295": 2.01, "N231–Al279": 2.32}, "broken_bonds_angstrom": {"N3–Ga23": 2.91, "N3–Ga27": 2.84, "N3–Ga31": 3.74, "Al279–N295": 5.03, "N295–Ga315": 3.44, "N295–Ga318": 3.98}}], "r²SCAN": [{"eV_higher": 0.04, "net_spin_moment_mu_B": 0, "new_bonds_angstrom": {"N3–N295": 1.27, "N295–N299": 1.43}, "broken_bonds_angstrom": {"N3–Ga31": 2.82, "Al279–N295": 3.89, "N295–Ga315": 3.04, "N295–Ga318": 3.76}}, {"eV_higher": 0.24, "net_spin_moment_mu_B": 0, "new_bonds_angstrom": {"N3–N295": 1.19, "N231–Al279": 2.32}, "broken_bonds_angstrom": {"Al279–N295": 4.06, "N295–Ga315": 3.41, "N295–Ga318": 3.38}}, {"eV_higher": 0.31, "net_spin_moment_mu_B": 0, "new_bonds_angstrom": {"N3–N295": 1.55, "N231–Al279": 2.31, "N295–N299": 1.59, "N295–N303": 1.58}, "broken_bonds_angstrom": {"Al279–N295": 3.88, "N295–Ga315": 3.62, "N295–Ga318": 3.62}}, {"eV_higher": 0.41, "net_spin_moment_mu_B": 0, "new_bonds_angstrom": {"N3–N303": 1.56, "N295–N303": 1.57, "N299–N303": 1.59}, "broken_bonds_angstrom": {"Ga287–N303": 3.7, "N303–Al310": 3.69, "N303–Ga316": 3.66}}, {"eV_higher": 0.45, "net_spin_moment_mu_B": 0, "new_bonds_angstrom": {"N3–N295": 1.56, "N3–N299": 1.59, "N3–N303": 1.59}, "broken_bonds_angstrom": {"N3–Ga23": 3.51, "N3–Ga27": 3.53, "N3–Ga31": 3.53}}]}}, {"charge": "+2", "formation_energy_eV": {"HSE06": 8.41, "HISS": 8.35, "r²SCAN": 9.72}, "in_HSE06": {"net_spin_moment_mu_B": 1, "atoms": [{"atom": "N3", "bonds_angstrom": {"N295": 1.425, "Ga31": 1.979, "Ga23": 2.028, "Ga27": 2.165}, "bond_angles_degrees": [99.1, 104.5, 106.9, 107.9, 109.6, 127.4], "iao_charge": -0.51, "iao_charge_in_the_clean_stack": -0.91}, {"atom": "N295", "bonds_angstrom": {"N3": 1.425, "N303": 1.448}, "bond_angles_degrees": [118.6], "iao_charge": -0.05, "iao_charge_in_the_clean_stack": -0.96}, {"atom": "N299", "bonds_angstrom": {"Al311": 1.799, "Ga283": 1.859, "Ga320": 1.865}, "bond_angles_degrees": [110.2, 112.1, 118.8], "iao_charge": -0.99, "iao_charge_in_the_clean_stack": -0.96}, {"atom": "N303", "bonds_angstrom": {"N295": 1.448, "Al310": 1.958, "Ga316": 2.044, "Ga287": 2.115}, "bond_angles_degrees": [99.2, 100.8, 102.8, 110.3, 117.9, 124.2], "iao_charge": -0.57, "iao_charge_in_the_clean_stack": -0.96}, {"atom": "Al279", "bonds_angstrom": {"N259": 1.827, "N267": 1.843, "N270": 1.847}, "bond_angles_degrees": [119.0, 119.3, 121.5], "iao_charge": 1.12, "iao_charge_in_the_clean_stack": 1.08}, {"atom": "Ga315", "bonds_angstrom": {"N291": 1.866, "N11": 1.876, "N304": 1.888}, "bond_angles_degrees": [114.1, 118.0, 121.4], "iao_charge": 0.92, "iao_charge_in_the_clean_stack": 0.85}, {"atom": "Ga318", "bonds_angstrom": {"N290": 1.866, "N14": 1.872, "N297": 1.899}, "bond_angles_degrees": [112.9, 116.8, 120.5], "iao_charge": 0.89, "iao_charge_in_the_clean_stack": 0.85}], "distances_across_the_defect_angstrom": {"N3–N295": 1.42, "N295–N303": 1.45, "N3–N303": 2.47, "N295–N299": 2.84, "N3–N299": 3.23, "N299–N303": 3.33}, "new_bonds_angstrom": {"N3–N295": 1.42, "N295–N303": 1.45}, "broken_bonds_angstrom": {"Al279–N295": 3.91, "N295–Ga315": 3.74, "N295–Ga318": 2.98}, "largest_move_of_a_host_atom_angstrom": {"within 5 Å": 1.96, "beyond": 0.15}, "hirshfeld_spins": {"N295": 0.59, "N303": 0.1}, "hyperfine_couplings_MHz": [{"atom": "Ga27", "isotope": "Ga-69", "isotropic": 181.5, "principal_values": [167.3, 167.7, 209.3]}, {"atom": "N295", "isotope": "N-14", "isotropic": 53.3, "principal_values": [14.9, 15.1, 129.9]}, {"atom": "Al310", "isotope": "Al-27", "isotropic": 50.8, "principal_values": [47.1, 47.7, 57.7]}, {"atom": "N303", "isotope": "N-14", "isotropic": 0.4, "principal_values": [-4.8, -3.9, 9.9]}], "localised_orbitals": [{"eV": -0.34, "spin": "up", "filling": 1.0, "share_on_the_near_atoms": 0.75, "largest_shares": {"N299": 0.37, "N295": 0.1, "N3": 0.1, "N303": 0.06}}, {"eV": -0.16, "spin": "down", "filling": 1.0, "share_on_the_near_atoms": 0.79, "largest_shares": {"N299": 0.62}}, {"eV": 0.03, "spin": "up", "filling": 1.0, "share_on_the_near_atoms": 0.82, "largest_shares": {"N295": 0.27, "N299": 0.26, "N3": 0.09, "N303": 0.08}}, {"eV": 2.53, "spin": "down", "filling": 0.0, "share_on_the_near_atoms": 0.59, "largest_shares": {"Ga318": 0.19, "Ga315": 0.17, "N295": 0.12, "N297": 0.05}}, {"eV": 2.54, "spin": "up", "filling": 0.0, "share_on_the_near_atoms": 0.56, "largest_shares": {"Ga315": 0.22, "Ga318": 0.19, "N295": 0.06, "Al279": 0.06}}, {"eV": 2.81, "spin": "down", "filling": 0.0, "share_on_the_near_atoms": 0.81, "largest_shares": {"N295": 0.42, "N303": 0.07, "N3": 0.07}}], "included_correction_for_periodic_images_eV": 0.32, "near_atoms_angstrom": {"N295": [0.15, -0.61, 0.29], "N3": [0.15, -0.2, 1.65], "N303": [1.41, -0.91, -0.35], "N299": [-0.04, 2.07, -0.64], "Ga287": [1.49, -0.88, -2.46], "Ga27": [0.04, 1.82, 2.41], "Ga23": [-1.53, -0.95, 2.5], "Ga283": [-0.03, 1.9, -2.49], "Ga316": [3.16, 0.07, 0.05], "N259": [-0.04, 0.04, -3.19], "Ga320": [1.58, 2.78, -0.05], "Al311": [-1.57, 2.79, -0.03], "Al310": [1.59, -2.82, 0.06], "Ga31": [1.71, -1.0, 2.58], "Ga318": [-1.54, -3.06, 0.09], "Ga315": [-3.49, 0.22, 0.08], "N11": [-3.14, -0.01, 1.91], "Al279": [-1.61, -0.89, -3.2], "N290": [0.05, -3.68, -0.65], "N291": [-3.17, 1.9, -0.67], "N14": [-1.57, -2.8, 1.95], "N270": [-1.57, -2.73, -3.12], "N267": [-3.2, 0.04, -3.13], "N297": [-3.21, -3.65, -0.59], "N304": [-4.84, -0.92, -0.6]}}, "change of HSE06's formation energy in a cell of twice the area, eV": 0.14, "higher_forms_without_the_electronic_search": {"HSE06": [{"eV_higher": 0.25, "net_spin_moment_mu_B": 1, "new_bonds_angstrom": {"N3–N295": 1.26, "N295–N303": 1.4}, "broken_bonds_angstrom": {"N3–Ga27": 2.83, "Al279–N295": 3.6, "N295–Ga315": 3.61, "N295–Ga318": 2.97}}], "r²SCAN": [{"eV_higher": 0.03, "net_spin_moment_mu_B": 1, "new_bonds_angstrom": {"N3–N295": 1.44, "N295–N299": 1.47}, "broken_bonds_angstrom": {"Al279–N295": 3.87, "N295–Ga315": 2.95, "N295–Ga318": 3.68}}, {"eV_higher": 0.19, "net_spin_moment_mu_B": 1, "new_bonds_angstrom": {"N3–N295": 1.29, "N295–N303": 1.43}, "broken_bonds_angstrom": {"N3–Ga27": 2.65, "Al279–N295": 3.59, "N295–Ga315": 3.57, "N295–Ga318": 3.03}}, {"eV_higher": 0.26, "net_spin_moment_mu_B": 1, "new_bonds_angstrom": {"N3–N295": 1.19}, "broken_bonds_angstrom": {"Al279–N295": 3.76, "N295–Ga315": 3.22, "N295–Ga318": 3.23}}]}}, {"charge": "+1", "formation_energy_eV": {"HSE06": 9.08, "HISS": 8.72, "r²SCAN": 9.42}, "in_HSE06": {"net_spin_moment_mu_B": 0, "atoms": [{"atom": "N3", "bonds_angstrom": {"Ga31": 1.941, "Ga27": 1.941, "Ga23": 1.941}, "bond_angles_degrees": [115.7, 115.7, 116.5], "iao_charge": -0.58, "iao_charge_in_the_clean_stack": -0.91}, {"atom": "N295", "bonds_angstrom": {"Al279": 1.898, "Ga315": 1.938, "Ga318": 1.938}, "bond_angles_degrees": [115.3, 115.4, 116.6], "iao_charge": -0.62, "iao_charge_in_the_clean_stack": -0.96}, {"atom": "N299", "bonds_angstrom": {"Al311": 1.896, "Ga320": 1.943, "Ga283": 1.95}, "bond_angles_degrees": [112.7, 115.3, 120.1], "iao_charge": -0.62, "iao_charge_in_the_clean_stack": -0.96}, {"atom": "N303", "bonds_angstrom": {"Al310": 1.896, "Ga316": 1.942, "Ga287": 1.95}, "bond_angles_degrees": [112.7, 115.3, 119.8], "iao_charge": -0.62, "iao_charge_in_the_clean_stack": -0.96}], "distances_across_the_defect_angstrom": {"N3–N303": 3.56, "N3–N299": 3.56, "N3–N295": 3.59, "N295–N303": 3.64, "N295–N299": 3.65, "N299–N303": 3.73}, "largest_move_of_a_host_atom_angstrom": {"within 5 Å": 0.33, "beyond": 0.03}, "hirshfeld_spins": {"N295": 0.76, "N299": -0.76, "N303": -0.76, "N3": 0.75}, "localised_orbitals": [{"eV": 1.2, "spin": "down", "filling": 0.0, "share_on_the_near_atoms": 0.81, "largest_shares": {"N295": 0.38, "N3": 0.32}}, {"eV": 1.22, "spin": "up", "filling": 0.0, "share_on_the_near_atoms": 0.83, "largest_shares": {"N299": 0.36, "N303": 0.34}}, {"eV": 1.62, "spin": "up", "filling": 0.0, "share_on_the_near_atoms": 0.84, "largest_shares": {"N303": 0.38, "N299": 0.36}}], "included_correction_for_periodic_images_eV": 0.09, "near_atoms_angstrom": {"N3": [0.01, 0.0, 2.18], "N295": [-1.81, -1.05, -0.73], "N303": [1.83, -1.1, -0.67], "N299": [-0.03, 2.14, -0.67], "N259": [-0.03, -0.02, -3.16], "Ga283": [-0.01, 1.84, -2.6], "Ga287": [1.59, -0.93, -2.6], "Ga27": [0.0, 1.9, 2.57], "Ga31": [1.65, -0.95, 2.57], "Al279": [-1.6, -0.92, -2.62], "Ga23": [-1.64, -0.95, 2.59], "Ga315": [-3.23, 0.04, 0.01], "Ga318": [-1.59, -2.82, 0.01], "Ga320": [1.66, 2.8, 0.01], "Ga316": [3.25, 0.04, 0.01], "Al311": [-1.66, 2.81, 0.02], "Al310": [1.61, -2.85, 0.02]}}, "change of HSE06's formation energy in a cell of twice the area, eV": -0.01, "higher_forms_without_the_electronic_search": {"r²SCAN": [{"eV_higher": 0.83, "net_spin_moment_mu_B": 0, "new_bonds_angstrom": {"N3–N295": 1.19}, "broken_bonds_angstrom": {"N3–Ga23": 2.38, "Al279–N295": 3.62, "N295–Ga315": 3.13, "N295–Ga318": 3.14}}, {"eV_higher": 0.96, "net_spin_moment_mu_B": 0, "new_bonds_angstrom": {"N3–N295": 1.56, "N3–N299": 1.6, "N3–N303": 1.6}, "broken_bonds_angstrom": {"N3–Ga23": 3.24, "N3–Ga27": 3.26, "N3–Ga31": 3.26}}, {"eV_higher": 1.0, "net_spin_moment_mu_B": 0, "new_bonds_angstrom": {"N3–N303": 1.56, "Ga287–Ga316": 2.8, "N295–N303": 1.57, "N299–N303": 1.59}, "broken_bonds_angstrom": {"Ga287–N303": 3.28, "N303–Al310": 3.48, "N303–Ga316": 3.35}}, {"eV_higher": 1.05, "net_spin_moment_mu_B": 0, "new_bonds_angstrom": {"N3–N295": 1.55, "N295–N299": 1.59, "N295–N303": 1.58}, "broken_bonds_angstrom": {"Al279–N295": 3.41, "N295–Ga315": 3.32, "N295–Ga318": 3.33}}, {"eV_higher": 1.86, "net_spin_moment_mu_B": 4, "new_bonds_angstrom": {"N3–N295": 1.32}, "broken_bonds_angstrom": {"N3–Ga27": 3.36, "N3–Ga31": 3.36}}]}}, {"charge": "0", "formation_energy_eV": {"HSE06": 9.71, "HISS": 10.07, "r²SCAN": 9.38}, "in_HSE06": {"net_spin_moment_mu_B": 3, "atoms": [{"atom": "N3", "bonds_angstrom": {"Ga23": 1.916, "Ga31": 1.916, "Ga27": 1.917}, "bond_angles_degrees": [114.8, 114.8, 115.4], "iao_charge": -0.67, "iao_charge_in_the_clean_stack": -0.91}, {"atom": "N295", "bonds_angstrom": {"Al279": 1.873, "Ga315": 1.916, "Ga318": 1.917}, "bond_angles_degrees": [114.4, 114.4, 115.8], "iao_charge": -0.71, "iao_charge_in_the_clean_stack": -0.96}, {"atom": "N299", "bonds_angstrom": {"Al311": 1.875, "Ga320": 1.922, "Ga283": 1.924}, "bond_angles_degrees": [111.8, 114.5, 119.2], "iao_charge": -0.71, "iao_charge_in_the_clean_stack": -0.96}, {"atom": "N303", "bonds_angstrom": {"Al310": 1.875, "Ga316": 1.921, "Ga287": 1.923}, "bond_angles_degrees": [111.8, 114.4, 119.1], "iao_charge": -0.71, "iao_charge_in_the_clean_stack": -0.96}], "distances_across_the_defect_angstrom": {"N3–N303": 3.46, "N3–N299": 3.46, "N3–N295": 3.48, "N295–N303": 3.55, "N295–N299": 3.55, "N299–N303": 3.64}, "largest_move_of_a_host_atom_angstrom": {"within 5 Å": 0.27, "beyond": 0.02}, "hirshfeld_spins": {"N299": 0.61, "N303": 0.61, "N295": 0.6, "N3": 0.58}, "hyperfine_couplings_MHz": [{"atom": "N3", "isotope": "N-14", "isotropic": 13.2, "principal_values": [2.9, 3.0, 33.7]}, {"atom": "N299", "isotope": "N-14", "isotropic": 11.5, "principal_values": [0.7, 0.9, 33.0]}, {"atom": "N303", "isotope": "N-14", "isotropic": 11.6, "principal_values": [0.8, 0.9, 33.0]}, {"atom": "N295", "isotope": "N-14", "isotropic": 11.8, "principal_values": [1.2, 1.4, 32.9]}], "localised_orbitals": [{"eV": 0.43, "spin": "down", "filling": 1.0, "share_on_the_near_atoms": 0.78, "largest_shares": {"N3": 0.19, "N295": 0.17, "N303": 0.16, "N299": 0.16}}, {"eV": 1.71, "spin": "down", "filling": 0.0, "share_on_the_near_atoms": 0.84, "largest_shares": {"N303": 0.27, "N299": 0.26, "N295": 0.18}}, {"eV": 1.78, "spin": "down", "filling": 0.0, "share_on_the_near_atoms": 0.83, "largest_shares": {"N295": 0.31, "N299": 0.2, "N3": 0.13, "N303": 0.1}}, {"eV": 1.84, "spin": "down", "filling": 0.0, "share_on_the_near_atoms": 0.83, "largest_shares": {"N3": 0.37, "N303": 0.19, "N299": 0.11, "N295": 0.06}}], "included_correction_for_periodic_images_eV": 0.0, "near_atoms_angstrom": {"N3": [0.0, 0.0, 2.11], "N295": [-1.76, -1.02, -0.71], "N299": [-0.03, 2.08, -0.65], "N303": [1.79, -1.07, -0.65], "Ga283": [-0.01, 1.83, -2.56], "Ga287": [1.58, -0.92, -2.55], "Al279": [-1.58, -0.91, -2.57], "Ga27": [0.0, 1.87, 2.54], "Ga31": [1.62, -0.94, 2.54], "Ga23": [-1.61, -0.93, 2.56], "N259": [-0.03, -0.02, -3.17], "Ga315": [-3.2, 0.03, 0.01], "Ga318": [-1.58, -2.79, 0.01], "Ga320": [1.64, 2.78, 0.01], "Ga316": [3.22, 0.03, 0.01], "Al311": [-1.64, 2.78, 0.02], "Al310": [1.59, -2.81, 0.02]}}, "change of HSE06's formation energy in a cell of twice the area, eV": -0.01, "higher_forms_without_the_electronic_search": {"HSE06": [{"eV_higher": 0.06, "net_spin_moment_mu_B": 1}], "r²SCAN": [{"eV_higher": 0.13, "net_spin_moment_mu_B": 1}, {"eV_higher": 2.24, "net_spin_moment_mu_B": 1, "new_bonds_angstrom": {"N3–N295": 1.28}, "broken_bonds_angstrom": {"Al279–N295": 3.67, "N295–Ga315": 3.17, "N295–Ga318": 3.17}}]}}, {"charge": "−1", "formation_energy_eV": {"HSE06": 11.01, "HISS": 11.61, "r²SCAN": 10.22}, "in_HSE06": {"net_spin_moment_mu_B": 2, "atoms": [{"atom": "N3", "bonds_angstrom": {"Ga23": 1.92, "Ga31": 1.923, "Ga27": 1.923}, "bond_angles_degrees": [116.6, 116.6, 117.4], "iao_charge": -0.59, "iao_charge_in_the_clean_stack": -0.91}, {"atom": "N295", "bonds_angstrom": {"Al279": 1.885, "Ga315": 1.923, "Ga318": 1.925}, "bond_angles_degrees": [115.2, 115.3, 118.2], "iao_charge": -0.63, "iao_charge_in_the_clean_stack": -0.96}, {"atom": "N299", "bonds_angstrom": {"Al311": 1.806, "Ga320": 1.867, "Ga283": 1.869}, "bond_angles_degrees": [109.0, 112.9, 118.5], "iao_charge": -0.97, "iao_charge_in_the_clean_stack": -0.96}, {"atom": "N303", "bonds_angstrom": {"Al310": 1.808, "Ga316": 1.865, "Ga287": 1.869}, "bond_angles_degrees": [109.1, 112.8, 118.5], "iao_charge": -0.97, "iao_charge_in_the_clean_stack": -0.96}], "distances_across_the_defect_angstrom": {"N3–N299": 3.45, "N3–N303": 3.45, "N295–N299": 3.54, "N295–N303": 3.55, "N299–N303": 3.56, "N3–N295": 3.59}, "largest_move_of_a_host_atom_angstrom": {"within 5 Å": 0.31, "beyond": 0.03}, "hirshfeld_spins": {"N295": 0.73, "N3": 0.73}, "hyperfine_couplings_MHz": [{"atom": "N3", "isotope": "N-14", "isotropic": 19.0, "principal_values": [-0.2, 0.0, 57.3]}, {"atom": "N295", "isotope": "N-14", "isotropic": 17.1, "principal_values": [-2.1, -2.0, 55.3]}, {"atom": "Al279", "isotope": "Al-27", "isotropic": -14.3, "principal_values": [-15.0, -14.9, -13.0]}, {"atom": "N303", "isotope": "N-14", "isotropic": 3.8, "principal_values": [1.8, 2.1, 7.4]}], "localised_orbitals": [{"eV": 0.4, "spin": "up", "filling": 1.0, "share_on_the_near_atoms": 0.76, "largest_shares": {"N299": 0.31, "N303": 0.31}}, {"eV": 0.42, "spin": "down", "filling": 1.0, "share_on_the_near_atoms": 0.76, "largest_shares": {"N299": 0.28, "N303": 0.27, "N3": 0.05}}, {"eV": 0.73, "spin": "up", "filling": 1.0, "share_on_the_near_atoms": 0.78, "largest_shares": {"N299": 0.33, "N303": 0.33}}, {"eV": 1.01, "spin": "down", "filling": 1.0, "share_on_the_near_atoms": 0.81, "largest_shares": {"N303": 0.35, "N299": 0.34}}, {"eV": 2.17, "spin": "down", "filling": 0.0, "share_on_the_near_atoms": 0.82, "largest_shares": {"N295": 0.31, "N3": 0.31, "N303": 0.06, "N299": 0.06}}, {"eV": 2.44, "spin": "down", "filling": 0.0, "share_on_the_near_atoms": 0.82, "largest_shares": {"N295": 0.37, "N3": 0.36}}], "included_correction_for_periodic_images_eV": 0.11, "near_atoms_angstrom": {"N299": [-0.05, 2.02, -0.6], "N303": [1.73, -1.06, -0.6], "N3": [0.0, 0.0, 2.19], "N295": [-1.81, -1.05, -0.72], "Ga283": [-0.01, 1.83, -2.46], "Ga287": [1.58, -0.93, -2.46], "Ga27": [0.0, 1.89, 2.52], "Ga31": [1.64, -0.95, 2.52], "Ga320": [1.57, 2.74, -0.03], "Ga316": [3.16, -0.01, -0.03], "Al279": [-1.57, -0.91, -2.59], "N259": [-0.03, -0.02, -3.16], "Ga23": [-1.63, -0.94, 2.57], "Al311": [-1.58, 2.78, -0.01], "Al310": [1.62, -2.77, -0.01], "Ga315": [-3.21, 0.05, 0.01], "Ga318": [-1.56, -2.81, 0.01]}}, "change of HSE06's formation energy in a cell of twice the area, eV": -0.02, "higher_forms_without_the_electronic_search": {"r²SCAN": [{"eV_higher": 0.67, "net_spin_moment_mu_B": 0}]}}, {"charge": "−2", "formation_energy_eV": {"HSE06": 12.74, "HISS": 13.76, "r²SCAN": 11.5}, "in_HSE06": {"net_spin_moment_mu_B": 1, "atoms": [{"atom": "N3", "bonds_angstrom": {"Ga23": 1.84, "Ga27": 1.85, "Ga31": 1.85}, "bond_angles_degrees": [115.7, 115.7, 115.8], "iao_charge": -0.91, "iao_charge_in_the_clean_stack": -0.91}, {"atom": "N295", "bonds_angstrom": {"Al279": 1.881, "Ga315": 1.921, "Ga318": 1.925}, "bond_angles_degrees": [116.0, 116.2, 117.7], "iao_charge": -0.62, "iao_charge_in_the_clean_stack": -0.96}, {"atom": "N299", "bonds_angstrom": {"Al311": 1.798, "Ga283": 1.848, "Ga320": 1.858}, "bond_angles_degrees": [110.7, 114.9, 118.6], "iao_charge": -0.99, "iao_charge_in_the_clean_stack": -0.96}, {"atom": "N303", "bonds_angstrom": {"Al310": 1.8, "Ga287": 1.847, "Ga316": 1.856}, "bond_angles_degrees": [110.9, 114.8, 118.7], "iao_charge": -0.98, "iao_charge_in_the_clean_stack": -0.96}], "distances_across_the_defect_angstrom": {"N3–N299": 3.47, "N3–N303": 3.47, "N3–N295": 3.54, "N295–N299": 3.59, "N295–N303": 3.59, "N299–N303": 3.64}, "largest_move_of_a_host_atom_angstrom": {"within 5 Å": 0.32, "beyond": 0.08}, "hirshfeld_spins": {"N295": 0.74}, "hyperfine_couplings_MHz": [{"atom": "N295", "isotope": "N-14", "isotropic": 34.8, "principal_values": [-4.1, -3.6, 112.1]}, {"atom": "Ga315", "isotope": "Ga-69", "isotropic": -105.4, "principal_values": [-107.0, -106.3, -102.8]}, {"atom": "Ga318", "isotope": "Ga-69", "isotropic": -101.5, "principal_values": [-103.4, -102.3, -98.9]}, {"atom": "Al279", "isotope": "Al-27", "isotropic": -29.3, "principal_values": [-31.0, -30.4, -26.5]}], "localised_orbitals": [{"eV": 1.24, "spin": "up", "filling": 1.0, "share_on_the_near_atoms": 0.8, "largest_shares": {"N299": 0.34, "N303": 0.34}}, {"eV": 1.31, "spin": "down", "filling": 1.0, "share_on_the_near_atoms": 0.8, "largest_shares": {"N299": 0.35, "N303": 0.33}}, {"eV": 1.32, "spin": "up", "filling": 1.0, "share_on_the_near_atoms": 0.78, "largest_shares": {"N3": 0.45, "N303": 0.13, "N299": 0.12}}, {"eV": 1.4, "spin": "down", "filling": 1.0, "share_on_the_near_atoms": 0.79, "largest_shares": {"N3": 0.45, "N303": 0.14, "N299": 0.11}}, {"eV": 2.65, "spin": "down", "filling": 0.0, "share_on_the_near_atoms": 0.84, "largest_shares": {"N295": 0.69}}], "included_correction_for_periodic_images_eV": 0.39, "near_atoms_angstrom": {"N3": [-0.01, -0.01, 2.13], "N299": [-0.05, 2.07, -0.64], "N303": [1.77, -1.08, -0.64], "N295": [-1.82, -1.05, -0.73], "Ga283": [0.0, 1.84, -2.47], "Ga287": [1.59, -0.93, -2.47], "Ga27": [-0.01, 1.8, 2.5], "Ga31": [1.56, -0.91, 2.5], "Ga23": [-1.56, -0.91, 2.56], "Ga320": [1.57, 2.74, -0.02], "Ga316": [3.16, -0.02, -0.02], "Al279": [-1.57, -0.91, -2.59], "N259": [-0.02, -0.02, -3.18], "Al311": [-1.57, 2.78, 0.0], "Ga315": [-3.2, 0.05, 0.03], "Al310": [1.62, -2.76, -0.01], "Ga318": [-1.56, -2.8, 0.02]}}, "change of HSE06's formation energy in a cell of twice the area, eV": 0.03}, {"charge": "−3", "formation_energy_eV": {"HSE06": 14.83, "HISS": 16.31, "r²SCAN": 13.1}, "in_HSE06": {"net_spin_moment_mu_B": 0, "atoms": [{"atom": "N3", "bonds_angstrom": {"Ga23": 1.837, "Ga31": 1.838, "Ga27": 1.838}, "bond_angles_degrees": [117.4, 117.6, 118.1], "iao_charge": -0.92, "iao_charge_in_the_clean_stack": -0.91}, {"atom": "N295", "bonds_angstrom": {"Al279": 1.786, "Ga315": 1.839, "Ga318": 1.841}, "bond_angles_degrees": [115.1, 115.1, 116.5], "iao_charge": -0.99, "iao_charge_in_the_clean_stack": -0.96}, {"atom": "N299", "bonds_angstrom": {"Al311": 1.794, "Ga283": 1.844, "Ga320": 1.846}, "bond_angles_degrees": [111.6, 114.5, 119.8], "iao_charge": -0.99, "iao_charge_in_the_clean_stack": -0.96}, {"atom": "N303", "bonds_angstrom": {"Al310": 1.795, "Ga287": 1.844, "Ga316": 1.845}, "bond_angles_degrees": [111.6, 114.4, 120.0], "iao_charge": -0.99, "iao_charge_in_the_clean_stack": -0.96}], "distances_across_the_defect_angstrom": {"N3–N303": 3.54, "N3–N299": 3.55, "N295–N303": 3.57, "N295–N299": 3.58, "N3–N295": 3.59, "N299–N303": 3.66}, "largest_move_of_a_host_atom_angstrom": {"within 5 Å": 0.34, "beyond": 0.13}, "localised_orbitals": [{"eV": 0.94, "spin": "both", "filling": 1.0, "share_on_the_near_atoms": 0.73, "largest_shares": {"N3": 0.16, "N303": 0.16, "N299": 0.15, "N295": 0.15}}, {"eV": 1.64, "spin": "both", "filling": 1.0, "share_on_the_near_atoms": 0.81, "largest_shares": {"N303": 0.26, "N295": 0.2, "N299": 0.17, "N3": 0.08}}, {"eV": 1.68, "spin": "both", "filling": 1.0, "share_on_the_near_atoms": 0.78, "largest_shares": {"N3": 0.37, "N299": 0.27}}, {"eV": 1.75, "spin": "both", "filling": 1.0, "share_on_the_near_atoms": 0.8, "largest_shares": {"N295": 0.3, "N303": 0.25, "N299": 0.09, "N3": 0.05}}], "included_correction_for_periodic_images_eV": 0.88, "near_atoms_angstrom": {"N295": [-1.78, -1.03, -0.72], "N299": [-0.04, 2.09, -0.63], "N303": [1.79, -1.08, -0.63], "N3": [0.0, 0.0, 2.23], "Ga283": [-0.01, 1.82, -2.46], "Ga287": [1.57, -0.92, -2.46], "Al279": [-1.58, -0.92, -2.49], "Ga27": [0.0, 1.82, 2.5], "Ga31": [1.57, -0.91, 2.5], "Ga23": [-1.57, -0.91, 2.53], "Ga315": [-3.14, -0.01, -0.01], "Ga318": [-1.58, -2.72, -0.02], "Ga316": [3.16, -0.01, -0.02], "Ga320": [1.57, 2.75, -0.02], "N259": [-0.03, -0.02, -3.18], "Al311": [-1.58, 2.77, -0.01], "Al310": [1.61, -2.76, -0.01]}}, "change of HSE06's formation energy in a cell of twice the area, eV": 0.02}], "agreement_of_the_functionals": {"formation_energies_of_one_sign": "8 of 8"}, "run_times": ["r²SCAN relaxation in our DFT code (320 atoms): 85 s on 16 vCPUs (AMD EPYC).", "search of the defect's forms with the learned potential PET-MAD, 2 runs (319 atoms): 242 to 296 s each on 16 vCPUs (Intel Xeon).", "r²SCAN single point with a search for lower states in our DFT code (320 atoms): 108 s on 32 vCPUs (AMD EPYC).", "r²SCAN rough single points on the proposed forms in our DFT code, 4 runs (319 atoms): 330 to 728 s each on 16 vCPUs (Intel Xeon).", "r²SCAN relaxation in our DFT code, 50 runs (319 to 320 atoms): 11 to 57 s each on one H100.", "relaxations with a learned potential, and not DFT, 16 runs (319 atoms): 9 to 19 s each on one shared H100.", "r²SCAN single point with a search for lower states in our DFT code, 9 runs (319 atoms): 14 to 45 s each on one H100.", "HSE06 relaxation in our DFT code (320 atoms): 271 s on 32 vCPUs (AMD EPYC).", "HSE06 single point with a search for lower states in our DFT code (320 atoms): 49 s on one H200.", "HSE06 relaxation in our DFT code, 19 runs (319 to 639 atoms): 21 to 132 s each on one H100.", "HSE06 single point with a search for lower states in our DFT code, 21 runs (319 atoms): 50 to 456 s each on one H100.", "HISS single point with a search for lower states in our DFT code, 8 runs (319 atoms): 67 to 240 s each on one H100.", "HISS single point with a search for lower states in our DFT code (320 atoms): 75 s on one H200.", "TASK single point with a search for lower states in our DFT code, 8 runs (319 atoms): 15 to 55 s each on one H100.", "TASK single point with a search for lower states in our DFT code (320 atoms): 121 s on 32 vCPUs (AMD EPYC).", "HSE06 relaxation in our DFT code (640 atoms): 41 s on one H200."]}